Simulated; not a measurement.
{"material": "Pt2CdZn", "structure_type": "space group P4/mmm", "space_group": "P4/mmm (123)", "method": "Plane-wave PAW DFT, on a perfect, fully ordered crystal. r²SCAN, PBEsol and RPBE each relaxed it at 0 K within its space group, and searched its primitive cell for a lower electronic or magnetic state. Each keeps its own lattice. The main method is r²SCAN, whose lattice and moments any further method takes, with no such search. Spin–orbit coupling is left out unless it's named. The linearised Boltzmann equation was solved with harmonic phonons and their couplings from density-functional perturbation theory. It leaves out thermal expansion, anharmonicity, defects, and scattering by other electrons or by spins. A mean resistivity is that of the mean conductivity. A mean free path is the Fermi surface's ρλ over the resistivity, unless it's weighted by the current.", "lab_check": "This method missed its lab check. At room temperature the main method differed from the measured phonon-limited resistivities of 10 compounds by a factor of 1.6 on average (7 too low). Studies of one compound can differ by 70%. It differed from 16 less certain values, most of which include defects' resistance, by a factor of 1.9 on average (15 too low).", "conventional_cell_by_method": {"r²SCAN": {"a_A": 2.9251, "c_A": 7.2689}, "PBEsol": {"a_A": 2.9024, "c_A": 7.249}, "RPBE": {"a_A": 2.9765, "c_A": 7.4216}}, "primitive_cell_in_r²SCAN": {"vectors_A": [[2.9251, 0.0, 0.0], [0.0, 2.9251, 0.0], [0.0, 0.0, 7.2689]], "fractional_sites": [["Pt", 0.0, 0.0, 0.2756], ["Pt", 0.0, 0.0, 0.7244], ["Cd", 0.5, 0.5, 0.0], ["Zn", 0.5, 0.5, 0.5]]}, "by_method": {"r²SCAN": {"resistivity_uohm_cm": {"295 K": {"along a": 3.85, "along c": 2.7, "mean": 3.37}, "373 K": {"along a": 4.91, "along c": 3.43, "mean": 4.29}, "673 K": {"along a": 8.92, "along c": 6.21, "mean": 7.79}}, "at_295_K": {"mean_free_path_nm": {"along a": 33.4, "along c": 35.9}, "current_weighted_mean_free_path_nm": {"along a": 36.0, "along c": 37.9}}, "on_the_0_K_Fermi_surface": {"electron_phonon_coupling": 0.149, "transport_coupling": {"along a": 0.154, "along c": 0.154}, "log_mean_phonon_meV": 11.1, "squared_plasma_energy_eV2": {"along a": 45.2, "along c": 64.0}}}, "PBEsol": {"resistivity_uohm_cm": {"295 K": {"along a": 3.69, "along c": 2.53, "mean": 3.2}, "373 K": {"along a": 4.71, "along c": 3.23, "mean": 4.09}, "673 K": {"along a": 8.6, "along c": 5.86, "mean": 7.44}}, "at_295_K": {"mean_free_path_nm": {"along a": 34.5, "along c": 37.1}, "current_weighted_mean_free_path_nm": {"along a": 36.9, "along c": 38.9}}, "on_the_0_K_Fermi_surface": {"electron_phonon_coupling": 0.136, "transport_coupling": {"along a": 0.141, "along c": 0.141}, "log_mean_phonon_meV": 11.4, "squared_plasma_energy_eV2": {"along a": 43.3, "along c": 62.7}}}, "RPBE": {"resistivity_uohm_cm": {"295 K": {"along a": 4.7, "along c": 3.17, "mean": 4.05}, "373 K": {"along a": 5.95, "along c": 4.01, "mean": 5.12}, "673 K": {"along a": 10.7, "along c": 7.18, "mean": 9.18}}, "at_295_K": {"mean_free_path_nm": {"along a": 28.7, "along c": 31.7}, "current_weighted_mean_free_path_nm": {"along a": 31.0, "along c": 33.2}}, "on_the_0_K_Fermi_surface": {"electron_phonon_coupling": 0.161, "transport_coupling": {"along a": 0.169, "along c": 0.163}, "log_mean_phonon_meV": 10.0, "squared_plasma_energy_eV2": {"along a": 40.0, "along c": 56.8}}}, "r²SCAN with spin–orbit coupling": {"resistivity_uohm_cm": {"295 K": {"along a": 4.36, "along c": 3.16, "mean": 3.87}, "373 K": {"along a": 5.54, "along c": 4.01, "mean": 4.91}, "673 K": {"along a": 9.99, "along c": 7.22, "mean": 8.86}}, "at_295_K": {"mean_free_path_nm": {"along a": 30.5, "along c": 32.3}, "current_weighted_mean_free_path_nm": {"along a": 32.6, "along c": 34.0}}, "on_the_0_K_Fermi_surface": {"electron_phonon_coupling": 0.155, "transport_coupling": {"along a": 0.159, "along c": 0.16}, "log_mean_phonon_meV": 11.1, "squared_plasma_energy_eV2": {"along a": 41.4, "along c": 56.9}}}}, "mean_resistivity_at_295_K": {"range_across_methods_as_percent_of_their_mean": 23.0, "over_copper's_in_the_same_functional": {"r²SCAN": 2.03, "PBEsol": 1.97, "RPBE": 2.17, "r²SCAN with spin–orbit coupling": 2.33}}, "convergence_in_r²SCAN_at_295_K": {"meshes": {"electrons": [20, 20, 8], "phonons": [5, 5, 2], "scattering": [20, 20, 8]}, "compared_with": {"electrons": [28, 28, 12], "phonons": [7, 7, 3], "scattering": [28, 28, 12]}, "largest_change_of_the_resistivity_along_an_axis_percent": -0.1}, "run_times": ["r²SCAN relaxation of the crystal, with a search for lower electronic states, in the DFT code (4 atoms): 154 s on 32 vCPUs (Intel Xeon).", "PBEsol relaxation of the crystal, with a search for lower electronic states, in the DFT code (4 atoms): 82 s on 32 vCPUs (Intel Xeon).", "RPBE relaxation of the crystal, with a search for lower electronic states, in the DFT code (4 atoms): 29 s on 32 vCPUs (AMD EPYC).", "r²SCAN phonons and phonon-limited resistivity, in the DFT code, 3 runs (4 atoms): 437 to 2,164 s each on 32 vCPUs (AMD EPYC, Intel Xeon).", "PBEsol phonons and phonon-limited resistivity, in the DFT code, 2 runs (4 atoms): 231 to 385 s each on 32 vCPUs (AMD EPYC).", "RPBE phonons and phonon-limited resistivity, in the DFT code, 2 runs (4 atoms): 202 to 718 s each on 32 vCPUs (AMD EPYC, AMD EPYC 9755).", "r²SCAN with spin–orbit coupling phonons and phonon-limited resistivity, in the DFT code, 2 runs (4 atoms): 2,472 to 7,257 s each on 32 vCPUs (AMD EPYC, AMD EPYC 9755)."]}